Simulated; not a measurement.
{"fragment": "AlH3Cl", "formula": "AlH3Cl", "face": "Al₃Ti(110)", "about": "Part of a network of reactions for the thermal atomic layer deposition of Al3Ti on itself. The slab was cut from the crystal at rev-vdW-DF2's lattice (a = 3.833, c = 8.610 Å), and is 8.1 Å thick, with its lowest 57% of atoms held and Al outermost. In rev-vdW-DF2 it had the lowest surface energy of 23 endings of 9 low-index faces that aren't polar, each in its smallest cell, at chemical potentials midway between those of the film's equilibria with its two neighbouring solids. In rev-vdW-DF2's tests of this slab with Cl, CO and an adatom, a finer k-mesh than the energies' moved an energy of adsorption by up to 0.03 eV (1.9%), a wider cell (where the site was the same) by 0.007 eV (0.5%), and more held layers by 0.07 eV (4.5%), where the percentages are of those energies' mean size.", "method": "Plane-wave PAW DFT. rev-vdW-DF2 made the structures and vibrations, from starts that learned potentials proposed, and r²SCAN+rVV10, optB88-vdW and RPBE are single points on those structures. optB88-vdW is close kin to rev-vdW-DF2, so their agreement shows little, and RPBE has no dispersion, so it binds large fragments too weakly. A star marks what is adsorbed. Each fragment is alone in its cell on a clean face, where a film that grows is crowded and rough. Energies are electronic, with no zero-point energy unless they say so. The slab is Al66Ti18, with its lowest 48 atoms held, in a cell of 1.40 nm² by 25 Å, with a dipole correction. Its k-mesh is 2×2 shifted for structures and 3×3 shifted for energies, which are extrapolated from a Gaussian smearing of 0.2 eV. Each energy had a search for lower electronic states. rev-vdW-DF2's also tested for a magnet, and the other methods have spin only where it found one. Free molecules and solids were relaxed in rev-vdW-DF2 too, in cells and meshes of their own, and each method has one cutoff for them and the slab. Atoms count as bonded within 1.22 times the sum of their covalent radii plus 0.1 Å, and hollows of different stacking aren't told apart. Wavenumbers are with the slab held still, so by the reduced mass the stretch of a bond to one of its atoms is too low, by up to about half where that atom is much the lighter.", "search": "The learned potential PET-MAD relaxed 40 starts, which were made by docking it at random sites. It then tried 16 changes to the lowest. Another learned potential relaxed 96 more starts. DFT relaxed 6 of the proposed structures.", "known_errors": ["Against 9 binding energies of H, O and small molecules on Ru, Rh and Ir, derived from measurements, the mean absolute error was 0.33 eV (29% of the mean size) in rev-vdW-DF2, 0.49 (43%) in r²SCAN+rVV10, 0.33 (29%) in optB88-vdW and 0.29 (25%) in RPBE. In rev-vdW-DF2, all of them were too strong. RPBE's error is mostly that of NH₃ and two alkanes, which it binds too weakly or not at all. In rev-vdW-DF2, 7 differences between them of over 0.2 eV (0.61 on average) were 25% off, and 100% had the right sign. So rev-vdW-DF2 missed our pass mark (0.2 eV and 25%, with differences under 50% off and 85% right in sign). Trends between faces are barely tested. No measured case had a halogen, a precursor or a large ligand, or was on Mo or a compound.", "In all 26 whole reactions that were checked against tabulated enthalpies (of metal halides, carbonyls and RuO₄), all four methods put the way from the gaseous precursor to the film too far uphill, by a mean 1.6 to 1.9 eV a molecule (47% to 57% of the mean size). Their spread doesn't show this error, and how it's shared among the steps is unknown.", "A random 75 early fragments were searched again, about three times as hard and from another seed. In rev-vdW-DF2 that found a state over 0.1 eV lower (3% of a mean formation energy) in 6 of them, by at most 0.8 eV. The larger ones among them had had about 50 to 65 starts on PET-MAD, where later ones have 112."], "first_starts_that_became_something_else_on_PET-MAD": {"AlH2Cl* + H*": 7, "AlH3* + Cl*": 3, "AlHCl* + H2*": 1}, "formation_energy_eV": {"reaction": "Al(solid) + HCl(g) + H2(g) → AlH3Cl*", "rev-vdW-DF2": -2.13, "r²SCAN+rVV10": -2.32, "optB88-vdW": -2.27, "RPBE": -1.5, "range": "0.82 eV, 40% of their mean size (0.19 eV without RPBE)", "signs": "agree"}, "in_rev-vdW-DF2": {"bonded": "Al to 2 Al and 1 Ti; H to 1 Al (×2); H to 1 Al and 1 Ti", "bonds_to_the_slab_Å": {"Al1–Al(s)": [2.58, 2.68], "Al1–Ti(s)": [2.72], "H3–Al(s)": [1.77], "H4–Ti(s)": [1.86], "H4–Al(s)": [1.96], "H5–Al(s)": [1.76]}, "own_bonds_Å": {"Al1–Cl2": 2.14, "Al1–H3": 1.76, "Al1–H4": 1.95, "Al1–H5": 1.77}, "bader_charge_e": -1.78, "bader_charges_e": {"Al1": 1.63, "Cl2": -0.82, "H3": -0.86, "H4": -0.9, "H5": -0.83}, "work_function_eV": {"clean": 4.3, "with_it": 4.66}, "d_band_centre_of_the_bonded_atoms_when_clean_eV": 1.23, "largest_move_of_a_slab_atom_Å": 0.16, "wavenumbers_cm-1": "40 58 164 172 220 433 495 504 656 676 1129 1210 1254 1277 1306", "poses_and_their_eV_above_it_on_the_structures_mesh": [["Al to 2 Al and 1 Ti; H to 1 Al (×2); H to 1 Al and 1 Ti", 0.0], ["Al to 2 Al and 1 Ti; Cl to 1 Al; H to 1 Al; H to 1 Al and 1 Ti", 0.08], ["Al to 4 Al and 1 Ti; Cl to 1 Al; H to 1 Al (×3)", 0.14]], "structure_Å": "Al1 0.00 0.00 1.43; Cl2 0.02 1.33 3.11; H3 1.16 -1.29 1.76; H4 -1.27 0.84 0.21; H5 -1.29 -1.17 1.74; Ti(s) -0.13 0.53 -1.23; Al(s) -1.53 -1.74 0.09; Al(s) 1.35 -1.72 0.06; Al(s) -1.45 2.77 -0.04"}, "doubts": ["Some of these results are doubtful; see the notes after them."], "notes_on_the_results": {"doubts": ["In DFT 1 of its 6 starts didn't stay whole, and the lowest of those became AlH2Cl* + H*, so this minimum may be a high and short-lived one, whose energy is no guide to how strongly the face binds it."]}, "run_times": ["a search for a fragment's poses with the learned potential PET-MAD (89 atoms): 185 s on 16 vCPUs (AMD EPYC).", "relaxations with a learned potential, and not DFT (89 atoms): 13 s on one shared H100.", "rev-vdW-DF2 relaxation of a slab, 7 runs (84 to 89 atoms): 22 to 133 s each on 16 vCPUs (AMD EPYC, Intel Xeon).", "rev-vdW-DF2 single point on a slab, with a search for lower electronic states, 4 runs (84 to 89 atoms): 16 to 495 s each on 16 vCPUs (AMD EPYC, Intel Xeon).", "r²SCAN+rVV10 single point on a slab, with a search for lower electronic states, 2 runs (84 to 89 atoms): 87 to 251 s each on 16 vCPUs (AMD EPYC, Intel Xeon).", "optB88-vdW single point on a slab, with a search for lower electronic states, 2 runs (84 to 89 atoms): 23 to 115 s each on 16 vCPUs (AMD EPYC, Intel Xeon).", "RPBE single point on a slab, with a search for lower electronic states, 2 runs (84 to 89 atoms): 21 to 112 s each on 16 vCPUs (AMD EPYC, Intel Xeon).", "rev-vdW-DF2 force constants of an adsorbate by finite differences in the DFT code (89 atoms): 485 s on 16 vCPUs (Intel Xeon)."]}